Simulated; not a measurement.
{"formula": "PdPt3Cu2", "space_group": "Fddd", "property": "orbital make-up of the electronic states", "method": {"name": "r²SCAN, with Löwdin's projections of the states", "program": "our DFT code", "known_error": "In our tests on 61 crystals, our DFT code and VASP agreed within 0.05 eV on a centre and 1 point on a share nine times in ten, but another choice of orbitals often changes a share by 10 to 60% of itself, and typically moves a centre by 0.1 eV, or by 0.3 for an early metal's d and 0.7 for a metal's p."}, "notes": ["Our DFT code projects the states on free atoms' orbitals, made orthogonal by Löwdin's method, and our own script averages over energy, so counts and shares are approximate.", "A shell's centre is the mean energy of the middle 80% of its filled states, over all its element's atoms, and its marks are the means around their 10% and 90% points. Its count includes its share of the bonds, so a formally empty shell has one too.", "Energies are from the Fermi level, and states are counted down to −12 eV. A shell may have gaps between its marks, so its centre is a mean and needn't be a level. Weight in a distant band can pull a mark far out, and the centre too.", "Densities of states are of both spins, and are converged to about 5%, except beside narrow peaks and in dips. Those at the Fermi level are averaged over about 0.1 eV, so beside a steep edge they take in its tail.", "The rest of the states lies in shells that aren't named, such as most elements' outer s, or in no orbital, as between the atoms. Most metals' empty p shells aren't projected on, so their neighbours' counts and shares take in part of that weight.", "These states are calculated without spin–orbit coupling, which would split Pt 5d."], "caution": "The crystal's structure or ground state is in some doubt; see the notes after the results.", "values": {"filled_shells": {"Pd 4d": {"electrons_per_atom": 9.4, "centre_eV": -2.59, "lower_mark_eV": -5.1, "upper_mark_eV": -0.5}, "Pt 5d": {"electrons_per_atom": 9.0, "centre_eV": -3.35, "lower_mark_eV": -5.8, "upper_mark_eV": -0.6}, "Cu 3d": {"electrons_per_atom": 9.8, "centre_eV": -2.19, "lower_mark_eV": -3.9, "upper_mark_eV": -0.9}}, "states_at_the_fermi_level_per_eV_per_atom": 0.98, "mean_states_per_eV_per_atom_in_ranges_from_the_fermi_level": {"−1.5 to 0 eV": 1.59, "−0.3 to 0 eV": 1.44, "0 to 0.3 eV": 0.62, "0 to 1.5 eV": 0.39}, "shares_at_the_fermi_level_percent": {"Pt 5d": 61, "Pd 4d": 19, "Cu 3d": 12, "the rest": 7}, "states_at_the_fermi_level_per_eV_per_atom_of_its_element": {"Pd 4d": 1.14, "Pt 5d": 1.21, "Cu 3d": 0.35}}, "structure": {"origin_choice": 2, "cell": {"a": 5.439, "b": 7.665, "c": 16.276}, "sites": [["Pd", "8a", 0.125, 0.125, 0.125], ["Pt", "8b", 0.125, 0.125, 0.625], ["Pt", "16g", 0.125, 0.125, 0.4608], ["Cu", "16g", 0.125, 0.125, 0.292]], "relaxed_in": "r²SCAN", "starting_structure": "a calculated one from the Alexandria database"}, "ground_state": {"method": "r²SCAN", "program": "our DFT code", "energy_above_hull_meV_per_atom": 24, "magnetic_order": "none"}, "notes_on_the_results": {"notes": ["Within 1.5 eV of the Fermi level the density of states, per eV and atom and averaged over about 0.1 eV, is highest (2.06) at −1.40 eV. Within 1.5 eV of the Fermi level it is lowest (0.27) at the upper end of that range.", "The remaining notes are on the crystal's structure and ground state.", "Another structure of this formula, one from OQMD in space group P-3m1, lies 17 meV per atom below the crystal."]}, "run_times": {"this_property": ["Our DFT code, r²SCAN single point with density of states (12 atoms, 8×8×8 k-mesh, 15×15×15 k-mesh for the density of states): 4.0 min on 16 vCPUs (Intel Xeon)."]}}